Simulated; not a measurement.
{"material": "amorphous Y₀.₈Pr₀.₂O₁.₅ on monolayer MoS₂", "family": "amorphous insulators on monolayer channels", "design": {"channel": "MoS2", "host": "Y", "guest": "Pr", "share": 0.2, "nitrogen": 0}, "what": "one periodic stack of amorphous Y₀.₈Pr₀.₂O₁.₅ and monolayer MoS₂, with two interfaces", "formula": "Mo12Pr9Y35H8O70S24", "method": "A stack is periodic, with one perfect trigonal prismatic sheet of 12 formula units between the two faces of a film of the insulator. The film was melted and quenched alone by the learned potential PET-MAD, with every mass set to 25 u, and four hydrogens on each face, which extra anions balance (two H₂O in an oxide). Restraints kept it within 21 Å, the anions apart, and each hydrogen on an anion near its face. That potential, with D3's dispersion, laid the sheet on the film and set the stack's height. Then r²SCAN+rVV10 relaxed its atoms for up to about eight steps at Γ, and r²SCAN at one other k-point lined up the sheet and the film's middle by the potentials at their atoms. The insulator's edges are medians over 6 cells of the glass alone, which PET-MAD quenched and r²SCAN relaxed. They are from PBE0 with 1/ε∞ of exact exchange, in one snapshot of PET-MAD's zero-point and 300 K vibrations. The sheet is cut from the 2H crystal, as r²SCAN+rVV10 relaxes that. Its edges are the free sheet's in HSE06, each moved as spin–orbit coupling moves r²SCAN's. The code is our DFT code, but for the crystal, the spin–orbit shifts and the glass's ε∞, which are VASP's.", "check_against_measurements": {"summary": "This method failed its check, against 20 barriers for holes by photoemission on MoS₂ and WS₂ of one or more layers. A change of insulator was 1.31 eV off (root mean square), where 0.5 was allowed and predicting no change gives 1.28. The values were 1.0 eV off, and the worst, one each of TiO₂ and ZnO, 2.5 eV. Three changes of channel on silica were 0.95 eV off, against 0.57. Six conduction edges by internal photoemission were from 0.4 eV too low to 1.4 eV too high. These figures are from before hydrogen was tethered to the anions in the melt. The channel's gap, which the barrier for electrons subtracts, is unchecked, as are the density, the permittivity and the bonds.", "properties": {}}, "known_limit": "Where our DFT code holds a lanthanide's 4f shell in the core, it uses pslibrary's PAW files with an added f projector. That projector was set by agreement with VASP, so a repeat in VASP isn't wholly independent.", "caveats": ["The barriers rest on the dipoles of the film's faces, which the potential and the assumed amount of hydrogen set, and the standard errors leave that out. The potential feels no long-range field, and nothing keeps a film unpolarised. So a stack's barriers are for the film's middle, between faces whose own can differ by 2 eV. An insulator that is grown on a sheet may meet it quite differently, and its screening of the sheet's gap isn't included.", "A stack has a gap if r²SCAN gives it over 0.3 eV at its one k-point. The others are averaged in, and the mean is unsound if they are the majority.", "The learned potential treated Pr as La. DFT has Pr with its 4f shell in the core, so the edges leave out any 4f levels.", "By our own rule, a cell is partly crystallised if its cations' strongest Bragg peak is over half a perfect crystal's. Glassy ones have 0.15 to 0.4 of it, and some lie between.", "The hybrid's gaps of these glasses can miss those of real films by about 2 eV either way. Silica's is 9.9 eV against a measured 8.9 (Afanas'ev and Stesmans, 2000).", "The quick quench leaves defects in some films, such as molecules of water, or silicon with under four anions."], "this_stack": {"electron_barrier_ev": 3.306, "hole_barrier_ev": 0.037, "r2scan_gap_at_one_k_point_ev": 1.146}, "mean_of_all_stacks": {"electron_barrier_ev": 3.466, "hole_barrier_ev": -0.124, "percent_with_a_gap": 100.0}, "partly_crystallised": false, "strongest_bragg_peak_of_the_cations": 0.496, "closest_pair_across_without_hydrogen": {"atoms": "S–O", "angstrom": 2.67}, "hydrogens_on_no_anion": 0, "oxygens_with_two_or_more_hydrogens": 0, "quench_ps": 14.7, "structure_from_learned_potential": {"lattice_angstrom": [[11.0, 0.0, 0.0], [-5.5, 9.526, 0.0], [0.0, 0.0, 25.483]], "sites_fractional": [["Mo", 0.1556, 0.6845, 0.055], ["S", 0.8207, 0.3487, 0.9966], ["S", 0.8224, 0.3472, 0.1188], ["Mo", 0.3214, 0.0145, 0.0556], ["S", 0.9831, 0.6814, 0.9964], ["S", 0.9905, 0.6841, 0.1177], ["Mo", 0.1542, 0.1802, 0.0566], ["S", 0.8193, 0.8469, 0.9967], ["S", 0.822, 0.8489, 0.1189], ["Mo", 0.323, 0.5147, 0.0569], ["S", 0.9867, 0.1798, 0.996], ["S", 0.9888, 0.1811, 0.1182], ["Mo", 0.4889, 0.8484, 0.0567], ["S", 0.1552, 0.5118, 0.9962], ["S", 0.1545, 0.5187, 0.115], ["Mo", 0.4871, 0.3469, 0.0578], ["S", 0.1527, 0.0125, 0.9949], ["S", 0.1552, 0.0139, 0.1171], ["Mo", 0.654, 0.6818, 0.0584], ["S", 0.3226, 0.3473, 0.9961], ["S", 0.32, 0.3466, 0.118], ["Mo", 0.8216, 0.0141, 0.0576], ["S", 0.4899, 0.6816, 0.9963], ["S", 0.4863, 0.682, 0.1185], ["Mo", 0.6539, 0.1811, 0.0576], ["S", 0.3252, 0.8504, 0.9946], ["S", 0.3224, 0.8504, 0.1161], ["Mo", 0.8201, 0.5146, 0.0582], ["S", 0.4893, 0.1831, 0.996], ["S", 0.4845, 0.1786, 0.118], ["Mo", 0.9864, 0.8481, 0.0571], ["S", 0.6537, 0.5149, 0.9975], ["S", 0.6526, 0.5141, 0.1197], ["Mo", 0.9871, 0.3465, 0.057], ["S", 0.6562, 0.0159, 0.9966], ["S", 0.6546, 0.0145, 0.1186], ["O", 0.914, 0.2487, 0.4467], ["O", 0.1515, 0.0413, 0.2519], ["Y", 0.0752, 0.8166, 0.8695], ["O", 0.2093, 0.2548, 0.545], ["O", 0.6095, 0.2398, 0.4423], ["O", 0.6582, 0.7658, 0.7378], ["Y", 0.1219, 0.9954, 0.5218], ["O", 0.9477, 0.8914, 0.8345], ["O", 0.1814, 0.5694, 0.4481], ["Y", 0.9903, 0.4803, 0.6295], ["O", 0.7954, 0.7142, 0.2596], ["O", 0.5547, 0.5871, 0.8307], ["Y", 0.1062, 0.0328, 0.7726], ["O", 0.9783, 0.1236, 0.7467], ["O", 0.3497, 0.8215, 0.7212], ["Y", 0.445, 0.3543, 0.7833], ["O", 0.201, 0.7002, 0.2233], ["O", 0.3598, 0.1621, 0.3488], ["O", 0.7353, 0.6723, 0.622], ["O", 0.5249, 0.9381, 0.6028], ["Y", 0.7432, 0.3583, 0.7399], ["Y", 0.1227, 0.7119, 0.746], ["O", 0.3468, 0.4165, 0.4449], ["O", 0.2751, 0.7741, 0.556], ["Pr", 0.0327, 0.7933, 0.2613], ["O", 0.1069, 0.4426, 0.554], ["Y", 0.3005, 0.1646, 0.6405], ["O", 0.6185, 0.2456, 0.5534], ["O", 0.0072, 0.8275, 0.3578], ["Y", 0.5605, 0.5842, 0.6825], ["Pr", 0.4347, 0.2855, 0.4936], ["O", 0.8356, 0.0037, 0.3786], ["Pr", 0.3843, 0.7527, 0.304], ["O", 0.5718, 0.9267, 0.7952], ["Y", 0.6497, 0.4822, 0.2496], ["Y", 0.0627, 0.4901, 0.2704], ["O", 0.6421, 0.4883, 0.3345], ["Pr", 0.4446, 0.9794, 0.522], ["Y", 0.1419, 0.2398, 0.259], ["Y", 0.3808, 0.14, 0.2643], ["Y", 0.4721, 0.0618, 0.3825], ["O", 0.9539, 0.4513, 0.3505], ["O", 0.721, 0.7586, 0.4365], ["O", 0.4631, 0.3897, 0.626], ["Y", 0.819, 0.6782, 0.4858], ["O", 0.3327, 0.0835, 0.5629], ["Y", 0.9506, 0.7998, 0.6478], ["O", 0.6024, 0.2649, 0.2382], ["O", 0.3226, 0.1366, 0.7261], ["O", 0.6167, 0.5101, 0.5151], ["Y", 0.7964, 0.3165, 0.4983], ["O", 0.1207, 0.6528, 0.9004], ["Y", 0.0333, 0.4877, 0.8389], ["O", 0.9724, 0.4528, 0.7491], ["O", 0.3963, 0.35, 0.2594], ["O", 0.376, 0.4868, 0.7365], ["O", 0.6506, 0.13, 0.7162], ["Y", 0.0783, 0.6627, 0.3933], ["O", 0.8695, 0.8857, 0.5339], ["O", 0.6328, 0.8714, 0.2666], ["Pr", 0.7513, 0.7821, 0.3443], ["O", 0.5926, 0.8762, 0.5007], ["O", 0.9375, 0.2728, 0.656], ["O", 0.2362, 0.2336, 0.82], ["O", 0.9444, 0.6333, 0.8205], ["Y", 0.1403, 0.0467, 0.3878], ["O", 0.0302, 0.2936, 0.8469], ["O", 0.2487, 0.4944, 0.3036], ["O", 0.6594, 0.5052, 0.7409], ["O", 0.5031, 0.666, 0.3585], ["O", 0.1316, 0.2203, 0.3468], ["O", 0.1489, 0.7028, 0.315], ["Y", 0.116, 0.3565, 0.7226], ["O", 0.8885, 0.5162, 0.5551], ["Y", 0.9839, 0.1383, 0.6055], ["O", 0.1977, 0.5311, 0.6605], ["O", 0.083, 0.9992, 0.6138], ["O", 0.5661, 0.251, 0.7969], ["Y", 0.4535, 0.0297, 0.7689], ["O", 0.1786, 0.2671, 0.6553], ["Y", 0.9274, 0.2236, 0.3608], ["O", 0.4536, 0.9959, 0.2937], ["Y", 0.3315, 0.7611, 0.6385], ["O", 0.2205, 0.6067, 0.7977], ["O", 0.9741, 0.8164, 0.7311], ["O", 0.7881, 0.9749, 0.6455], ["Pr", 0.4521, 0.6849, 0.4436], ["O", 0.0857, 0.7064, 0.656], ["O", 0.8698, 0.5247, 0.4429], ["Pr", 0.697, 0.1563, 0.6255], ["O", 0.6987, 0.1828, 0.346], ["Y", 0.7423, 0.3905, 0.3767], ["Y", 0.6726, 0.457, 0.5909], ["O", 0.8289, 0.1464, 0.5467], ["Y", 0.1315, 0.3336, 0.4791], ["O", 0.9379, 0.2391, 0.2722], ["O", 0.4665, 0.6618, 0.6186], ["O", 0.0585, 0.0956, 0.4596], ["O", 0.3886, 0.8389, 0.3986], ["Y", 0.099, 0.6263, 0.5149], ["Y", 0.8203, 0.9969, 0.4672], ["O", 0.3021, 0.0594, 0.4509], ["Y", 0.4434, 0.7035, 0.7812], ["O", 0.7665, 0.3977, 0.6553], ["Y", 0.6619, 0.8331, 0.5818], ["O", 0.2174, 0.9057, 0.8051], ["Pr", 0.3844, 0.4165, 0.3486], ["O", 0.88, 0.5177, 0.2364], ["Y", 0.286, 0.4444, 0.6015], ["Pr", 0.6892, 0.122, 0.2579], ["Y", 0.7922, 0.7048, 0.7893], ["O", 0.1511, 0.401, 0.2052], ["Y", 0.7524, 0.9988, 0.734], ["O", 0.0579, 0.7901, 0.4834], ["H", 0.8815, 0.4984, 0.1994], ["H", 0.6719, 0.8294, 0.2437], ["H", 0.2483, 0.472, 0.2016], ["H", 0.2206, 0.6963, 0.1869], ["H", 0.1823, 0.661, 0.9285], ["H", 0.967, 0.1943, 0.8488], ["H", 0.5476, 0.5857, 0.8684], ["H", 0.1752, 0.2639, 0.8367]]}, "structure_after_r2scan": {"lattice_angstrom": [[11.0, 0.0, 0.0], [-5.5, 9.526, 0.0], [0.0, 0.0, 25.483]], "sites_fractional": [["Mo", 0.1393, 0.7006, 0.0542], ["S", 0.8057, 0.3669, 0.9946], ["S", 0.8053, 0.3666, 0.117], ["Mo", 0.3057, 0.0346, 0.0547], ["S", 0.9716, 0.7009, 0.9937], ["S", 0.9744, 0.7021, 0.1165], ["Mo", 0.1387, 0.2006, 0.0554], ["S", 0.804, 0.8666, 0.9944], ["S", 0.8066, 0.8678, 0.1176], ["Mo", 0.3057, 0.533, 0.0564], ["S", 0.9717, 0.2001, 0.9943], ["S", 0.9726, 0.1999, 0.1174], ["Mo", 0.4725, 0.8673, 0.0557], ["S", 0.1393, 0.5303, 0.9953], ["S", 0.1381, 0.5353, 0.116], ["Mo", 0.4721, 0.3663, 0.0557], ["S", 0.138, 0.0337, 0.9935], ["S", 0.139, 0.0338, 0.1163], ["Mo", 0.6392, 0.7007, 0.0565], ["S", 0.306, 0.3675, 0.9944], ["S", 0.3056, 0.3657, 0.117], ["Mo", 0.8057, 0.0336, 0.0558], ["S", 0.4726, 0.6999, 0.9949], ["S", 0.472, 0.7011, 0.1177], ["Mo", 0.6381, 0.2002, 0.0559], ["S", 0.3069, 0.868, 0.9936], ["S", 0.3053, 0.8684, 0.1158], ["Mo", 0.8062, 0.5341, 0.0558], ["S", 0.4732, 0.2014, 0.9939], ["S", 0.4703, 0.1989, 0.1171], ["Mo", 0.9716, 0.8675, 0.0553], ["S", 0.6391, 0.5344, 0.995], ["S", 0.6391, 0.5328, 0.1177], ["Mo", 0.9723, 0.3662, 0.0561], ["S", 0.6392, 0.0341, 0.9947], ["S", 0.6387, 0.0339, 0.1175], ["O", 0.9161, 0.2429, 0.4486], ["O", 0.1512, 0.0396, 0.2523], ["Y", 0.0848, 0.8101, 0.867], ["O", 0.2172, 0.2579, 0.5478], ["O", 0.6032, 0.224, 0.4462], ["O", 0.6661, 0.7575, 0.7383], ["Y", 0.1297, 0.9792, 0.5202], ["O", 0.9576, 0.883, 0.8338], ["O", 0.1796, 0.5638, 0.45], ["Y", 0.9994, 0.4736, 0.6308], ["O", 0.7901, 0.7124, 0.2608], ["O", 0.563, 0.5785, 0.8305], ["Y", 0.1171, 0.0229, 0.7705], ["O", 0.9837, 0.1112, 0.7495], ["O", 0.3589, 0.8148, 0.7201], ["Y", 0.4535, 0.3442, 0.7825], ["O", 0.2037, 0.7026, 0.2258], ["O", 0.3588, 0.1649, 0.3508], ["O", 0.739, 0.6623, 0.6221], ["O", 0.5341, 0.9327, 0.6045], ["Y", 0.752, 0.3509, 0.74], ["Y", 0.1321, 0.7059, 0.7437], ["O", 0.3469, 0.4147, 0.4454], ["O", 0.277, 0.79, 0.5569], ["Pr", 0.0315, 0.7913, 0.2666], ["O", 0.1227, 0.4509, 0.5573], ["Y", 0.3099, 0.1581, 0.6397], ["O", 0.6295, 0.2327, 0.5575], ["O", 0.0002, 0.8197, 0.357], ["Y", 0.568, 0.5771, 0.6832], ["Pr", 0.4278, 0.279, 0.4935], ["O", 0.8635, 0.0011, 0.3813], ["Pr", 0.3804, 0.7484, 0.3077], ["O", 0.5777, 0.9172, 0.7956], ["Y", 0.6484, 0.4796, 0.2529], ["Y", 0.0569, 0.4867, 0.2726], ["O", 0.6394, 0.4823, 0.3369], ["Pr", 0.4657, 0.9883, 0.5244], ["Y", 0.1443, 0.2441, 0.2604], ["Y", 0.38, 0.1385, 0.2672], ["Y", 0.4592, 0.0515, 0.3861], ["O", 0.9442, 0.4405, 0.351], ["O", 0.716, 0.749, 0.4384], ["O", 0.4702, 0.3835, 0.6285], ["Y", 0.8149, 0.6669, 0.4868], ["O", 0.3424, 0.0941, 0.5594], ["Y", 0.9556, 0.7908, 0.6467], ["O", 0.6032, 0.2608, 0.2392], ["O", 0.3339, 0.1292, 0.7258], ["O", 0.6208, 0.4916, 0.5162], ["Y", 0.7987, 0.3136, 0.4987], ["O", 0.1374, 0.6511, 0.9012], ["Y", 0.0411, 0.4845, 0.8364], ["O", 0.9843, 0.456, 0.7483], ["O", 0.398, 0.3488, 0.2591], ["O", 0.3819, 0.4782, 0.738], ["O", 0.6621, 0.123, 0.7173], ["Y", 0.0679, 0.6504, 0.3963], ["O", 0.8741, 0.8735, 0.5347], ["O", 0.6297, 0.8671, 0.2697], ["Pr", 0.7478, 0.7757, 0.3466], ["O", 0.598, 0.8708, 0.5024], ["O", 0.951, 0.2662, 0.658], ["O", 0.2498, 0.2142, 0.8229], ["O", 0.9484, 0.624, 0.822], ["Y", 0.1283, 0.042, 0.3879], ["O", 0.0526, 0.2977, 0.8284], ["O", 0.2442, 0.4848, 0.2997], ["O", 0.6673, 0.4969, 0.7408], ["O", 0.4998, 0.659, 0.3588], ["O", 0.1348, 0.2237, 0.3475], ["O", 0.1437, 0.6922, 0.3181], ["Y", 0.1224, 0.3481, 0.7245], ["O", 0.895, 0.5112, 0.5561], ["Y", 0.9957, 0.1291, 0.6068], ["O", 0.2059, 0.527, 0.6641], ["O", 0.0936, 0.9897, 0.6134], ["O", 0.5759, 0.2432, 0.797], ["Y", 0.4629, 0.0224, 0.7684], ["O", 0.1872, 0.2569, 0.6584], ["Y", 0.928, 0.2183, 0.3631], ["O", 0.4455, 0.9903, 0.2968], ["Y", 0.3385, 0.7566, 0.6371], ["O", 0.2323, 0.6146, 0.8012], ["O", 0.9815, 0.8066, 0.7303], ["O", 0.7972, 0.9671, 0.6467], ["Pr", 0.4533, 0.6823, 0.4443], ["O", 0.0929, 0.7002, 0.655], ["O", 0.86, 0.5088, 0.4434], ["Pr", 0.7142, 0.1501, 0.6268], ["O", 0.6949, 0.1675, 0.3509], ["Y", 0.733, 0.3761, 0.3786], ["Y", 0.677, 0.4449, 0.5926], ["O", 0.8449, 0.1408, 0.5484], ["Y", 0.1345, 0.3323, 0.4825], ["O", 0.9351, 0.2344, 0.2739], ["O", 0.4727, 0.6557, 0.6192], ["O", 0.0672, 0.0929, 0.4637], ["O", 0.3912, 0.8314, 0.3989], ["Y", 0.1077, 0.6279, 0.5178], ["Y", 0.8277, 0.9911, 0.47], ["O", 0.2977, 0.0439, 0.4498], ["Y", 0.4496, 0.6959, 0.78], ["O", 0.774, 0.3863, 0.6559], ["Y", 0.6679, 0.8261, 0.5829], ["O", 0.2256, 0.8982, 0.8036], ["Pr", 0.3822, 0.4125, 0.3498], ["O", 0.8821, 0.5246, 0.2363], ["Y", 0.293, 0.4381, 0.6055], ["Pr", 0.6837, 0.1122, 0.2643], ["Y", 0.799, 0.6967, 0.7889], ["O", 0.1394, 0.395, 0.2012], ["Y", 0.7591, 0.9891, 0.7347], ["O", 0.0523, 0.7742, 0.4787], ["H", 0.876, 0.4901, 0.2009], ["H", 0.6727, 0.8245, 0.2489], ["H", 0.2352, 0.472, 0.2014], ["H", 0.2253, 0.7008, 0.1894], ["H", 0.2358, 0.6803, 0.9024], ["H", 0.9974, 0.201, 0.8172], ["H", 0.5574, 0.5773, 0.8683], ["H", 0.1919, 0.2513, 0.8366]]}, "definitions": "The barrier for holes is the channel's valence edge less the insulator's, and that for electrons is the insulator's conduction edge less the channel's. By our own rule, the glass's valence edge passes over one filled level for every 20 anions, which in oxides usually puts it 0.2 to 0.7 eV under the highest, and with nitrogen can put it further. Its conduction edge passes over up to as many empty levels that are spread over fewer than ten atoms.", "run_times": ["r²SCAN and HSE06 on the channel in our DFT code, 2 runs (3 to 12 atoms): 8 to 30 s each on 16 vCPUs (AMD EPYC, Intel Xeon).", "melt, quench and vibrations of the glass with PET-MAD, 6 runs (100 atoms): 2,038 to 2,684 s each on 4 vCPUs (AMD EPYC).", "r²SCAN relaxation of the glass in our DFT code, 6 runs (100 atoms): 202 to 702 s each on 16 vCPUs (AMD EPYC).", "levels of the glass in our DFT code, once with HSE06 and twice with dielectric-dependent PBE0, 6 runs (100 atoms): 234 to 413 s each on 16 vCPUs (AMD EPYC, Intel Xeon).", "melt and quench of the film with PET-MAD, 16 runs (122 atoms): 1,255 to 2,001 s each on 4 vCPUs (AMD EPYC).", "relaxation of the sheet on the film with PET-MAD and D3, 16 runs (158 atoms): 314 to 650 s each on 4 vCPUs (AMD EPYC, Intel Xeon).", "r²SCAN+rVV10 relaxation of the stack in our DFT code, 15 runs (158 atoms): 95 to 262 s each on 16 vCPUs (AMD EPYC, Intel Xeon).", "r²SCAN+rVV10 relaxation of the stack in our DFT code, with no result as it stopped with an error, 2 runs: 25 to 27 s each on 16 vCPUs (AMD EPYC)."]}